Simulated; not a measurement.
{"formula": "Li2VWO6", "space_group": "P1", "property": "effective masses", "method": {"name": "r²SCAN+U without spin–orbit coupling or phonons, as the bare bands' conductivity masses, averaged over each edge's carriers at 300 K", "program": "The DFT code and BoltzTraP2 26.3.1"}, "notes": ["A carrier's mass is the harmonic mean over directions.", "The distance to the next band is the least at one k-point, among the states within 0.1 eV of the edge.", "Spin–orbit coupling on its heavy atoms can change the masses markedly.", "The moments are held in their order, which a real crystal may have lost at 300 K. Another order, even of nearly the same energy, can halve or double a heavy mass.", "Values are capped at 50 mₑ. A heavier mass is only rough, and the interpolation's noise can make it far too light.", "These masses can depend strongly on the U, and with the same U two codes differed by a quarter in one of our tests. Real carriers in such a crystal may hop as small polarons, which are left out.", "The remaining notes are on the crystal's structure and ground state.", "r²SCAN+U can choose the wrong magnetic order, or give one to a crystal that really has none.", "A U can give moments to a compound with one d electron that really has none, as it does the metal SrVO₃, and VO₂, whose ions really pair."], "caution": "Some of these results are doubtful; see the notes after them.", "structure": {"cell": {"a": 4.976, "b": 5.06, "c": 5.365, "alpha": 61.03, "beta": 62.71, "gamma": 61.02}, "sites": [["Li", "1a", 0, 0, 0], ["Li", "1a", 0.4707, 0.5031, 0.5051], ["V", "1a", 0.7751, 0.8016, 0.6528], ["W", "1a", 0.2522, 0.3025, 0.1481], ["O", "1a", 0.0591, 0.4073, 0.8532], ["O", "1a", 0.1606, 0.9163, 0.3437], ["O", "1a", 0.423, 0.639, 0.8589], ["O", "1a", 0.5401, 0.1505, 0.3565], ["O", "1a", 0.6708, 0.0285, 0.8529], ["O", "1a", 0.9099, 0.5415, 0.3559]], "relaxed_in": "r²SCAN+U (U = 1 eV on V and 3 eV on W)", "starting_structure": "a calculated one from the Alexandria database"}, "values": {"electron_mass_mₑ": 3.1, "electron_masses_by_direction_mₑ": {"at 8° from [11−1]": 2.4, "at 5° from [1−1−1]": 2.8, "at 13° from [1−11]": 5.1}, "electron_density_of_states_mass_mₑ": 4.4, "effective_density_of_conduction_states_at_300_K_per_cm3": 2.4e+20, "distance_to_the_next_conduction_band_of_its_spin_eV": 0.08, "hole_mass_mₑ": 8.2, "hole_masses_by_direction_mₑ": {"at 3° from a": 3.3, "at 15° from the normal to the ac plane": 20, "at 19° from [1−1−1]": "over 50"}, "hole_density_of_states_mass_mₑ": 9.7, "effective_density_of_valence_states_at_300_K_per_cm3": 7.6e+20, "distance_to_the_next_valence_band_of_its_spin_eV": 1.65}, "ground_state": {"method": "r²SCAN+U", "program": "dft", "energy_above_hull_meV_per_atom": 34, "magnetic_order": "antiferromagnetic"}, "notes_on_the_results": {"notes": ["Holes: 3.34 mₑ at 3° from a, 20.4 at 15° from the normal to the ac plane and 57 at 19° from [1−1−1], with a harmonic mean of 8.19. Their density-of-states mass, with all bands and valleys, is 9.69 mₑ. At the edge's own wavevector, the next band of its spin lies 1.98 eV lower. Among the states within 0.1 eV of the edge, that vertical distance falls to about 1.65 eV.", "The gap of these bands, 1.34 eV, is well under HSE06's, 2.74, but HSE06 can overstate the gaps of such compounds, so either may be the nearer.", "The magnetic cell is twice as large as the crystal's primitive cell. That folds the bands, so the next band can be the same one, brought from another wavevector."], "on_the_method": {"known_error": "We have no test on magnets or on bands as narrow as its electrons' and holes', whose masses depend strongly on the functional and the U, and whose real carriers often hop as small polarons."}}, "run_times": {"this_property": ["r²SCAN+U single point with band energies, 6 runs (20 atoms, 192 k-points, spin-polarised): from 25 s (bands at 1 k-point) to 2.1 min (bands at 320 k-points) on 16 vCPUs (Intel Xeon), summing to 6.8 min.", "BoltzTraP2, band interpolation and Boltzmann transport (20 atoms, 6 bands, 505 irreducible k-points): 9 s on 4 vCPUs (AMD EPYC).", "Together these used 1.8 vCPU-hours."]}}